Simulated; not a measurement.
{"series": "Planar faults in OsAl (CsCl type)", "what_changes": "the fault", "about": "These values are gathered from the members' own records, and the series may have further members that aren't given here. A pair of members is compared in the methods that have both. The methods disagree on it if two put it in opposite orders, each by more than any stated margin, and it's otherwise too close to tell if one is within that margin. Signs are counted likewise. A percentage is null where the mean size is within the margin. Agreement between methods doesn't show that they're right.", "quantities": [{"quantity": "the specific resistance at 300 K, in fΩ m²", "methods_and_checks": ["Plane-wave DFT, of a sharp fault that r²SCAN relaxed. A resistance is from the Landauer transmission, and leaves out the perfect crystals' ballistic one. We found no usable measurement of the resistance of a boundary or fault in such a compound. On elemental metals' clean boundaries this method missed its lab check, as in earlier studies, since real polycrystals resisted up to several times as much. These energies haven't been compared with measurements."], "members": [{"member": "Al-rich antiphase boundary on (1 0 0), with the vector 1/2[1 -1 1]", "r²SCAN": 2.86, "PBEsol": 2.89, "LAK": 2.95, "PBEsol+SOC": 3.39}, {"member": "Al-rich antiphase boundary on (1 1 1), with the vector 1/2[1 -1 1]", "r²SCAN": 1.37, "PBEsol": 1.25, "LAK": 1.42, "PBEsol+SOC": 1.33}, {"member": "Os-rich antiphase boundary on (1 0 0), with the vector 1/2[1 -1 1]", "r²SCAN": 4.29, "PBEsol": 4.05, "LAK": 4.54, "PBEsol+SOC": 5.45}, {"member": "Os-rich antiphase boundary on (1 1 1), with the vector 1/2[1 -1 1]", "r²SCAN": 3.59, "PBEsol": 3.36, "LAK": 3.76, "PBEsol+SOC": 3.08}, {"member": "Os-rich antiphase boundary on (2 1 0), with the vector 1/2[1 -1 1]", "note": "In PBEsol+SOC: the program didn't reach its target for the k-points.", "r²SCAN": 1.86, "PBEsol": 1.79, "LAK": 1.91, "PBEsol+SOC": 1.93}, {"member": "a fault with a vector of about [0.44 -0.38 0.5], which began as the Al-rich antiphase boundary on (2 1 0), with the vector 1/2[1 -1 1]", "note": "Its two sides slid by a further 0.4 Å, so its vector is now about [0.44 -0.38 0.5] in the conventional cell's three vectors, and its values aren't those of the ideal antiphase boundary.", "r²SCAN": 2.07, "PBEsol": 1.95, "LAK": 2.19, "PBEsol+SOC": 2.1}, {"member": "a fault with a vector of about [0.62 -0.62 0.62], which began as the antiphase boundary on (1 2 1), with the vector 1/2[1 -1 1]", "note": "Its two sides slid by a further 0.6 Å, so its vector is now about [0.62 -0.62 0.62] in the conventional cell's three vectors, and its values aren't those of the ideal antiphase boundary.", "r²SCAN": 1.33, "PBEsol": 1.25, "LAK": 1.4, "PBEsol+SOC": 1.41}, {"member": "a fault with a vector of about [0.65 -0.62 0.57], which began as the antiphase boundary on (2 3 1), with the vector 1/2[1 -1 1]", "note": "Its two sides slid by a further 0.6 Å, so its vector is now about [0.65 -0.62 0.57] in the conventional cell's three vectors, and its values aren't those of the ideal antiphase boundary.", "r²SCAN": 1.38, "PBEsol": 1.3, "LAK": 1.44, "PBEsol+SOC": 1.39}, {"member": "a fault with a vector of about [0.65 -0.65 0.5], which began as the antiphase boundary on (1 1 0), with the vector 1/2[1 -1 1]", "note": "Its two sides slid by a further 0.6 Å, so its vector is now about [0.65 -0.65 0.5] in the conventional cell's three vectors, and its values aren't those of the ideal antiphase boundary.", "r²SCAN": 1.47, "PBEsol": 1.37, "LAK": 1.55, "PBEsol+SOC": 1.6}, {"member": "antiphase boundary on (3 1 0), with the vector 1/2[1 -1 1]", "r²SCAN": 2.22, "PBEsol": 2.12, "LAK": 2.33, "PBEsol+SOC": 2.34}], "agreement": {"margin": 0.2, "all methods": {"on_each_member's_sign": {"agree": 10, "disagree": 0}, "on_each_pair's_order": {"agree": 36, "disagree": 1, "too_close_to_tell": 8}}, "PBEsol against r²SCAN": {"on_each_member's_sign": {"agree": 10, "disagree": 0}, "on_each_pair's_order": {"agree": 37, "disagree": 0, "too_close_to_tell": 8}, "mean_difference": -0.111, "mean_absolute_difference_as_percent_of_the_mean_size": 5.2, "mean_absolute_difference_in_changes_between_members_as_percent_of_their_mean_size": 7.4}, "LAK against r²SCAN": {"on_each_member's_sign": {"agree": 10, "disagree": 0}, "on_each_pair's_order": {"agree": 38, "disagree": 0, "too_close_to_tell": 7}, "mean_difference": 0.105, "mean_absolute_difference_as_percent_of_the_mean_size": 4.7, "mean_absolute_difference_in_changes_between_members_as_percent_of_their_mean_size": 5.9}, "PBEsol+SOC against r²SCAN": {"on_each_member's_sign": {"agree": 10, "disagree": 0}, "on_each_pair's_order": {"agree": 36, "disagree": 1, "too_close_to_tell": 8}, "mean_difference": 0.158, "mean_absolute_difference_as_percent_of_the_mean_size": 11.9, "mean_absolute_difference_in_changes_between_members_as_percent_of_their_mean_size": 38.2}}}, {"quantity": "the energy, in J/m²", "methods_and_checks": ["Plane-wave DFT, of a sharp fault that r²SCAN relaxed. A resistance is from the Landauer transmission, and leaves out the perfect crystals' ballistic one. We found no usable measurement of the resistance of a boundary or fault in such a compound. On elemental metals' clean boundaries this method missed its lab check, as in earlier studies, since real polycrystals resisted up to several times as much. These energies haven't been compared with measurements."], "members": [{"member": "a fault with a vector of about [0.62 -0.62 0.62], which began as the antiphase boundary on (1 2 1), with the vector 1/2[1 -1 1]", "note": "Its two sides slid by a further 0.6 Å, so its vector is now about [0.62 -0.62 0.62] in the conventional cell's three vectors, and its values aren't those of the ideal antiphase boundary.", "r²SCAN": 0.568, "PBEsol": 0.553, "RPBE": 0.479}, {"member": "a fault with a vector of about [0.65 -0.62 0.57], which began as the antiphase boundary on (2 3 1), with the vector 1/2[1 -1 1]", "note": "Its two sides slid by a further 0.6 Å, so its vector is now about [0.65 -0.62 0.57] in the conventional cell's three vectors, and its values aren't those of the ideal antiphase boundary.", "r²SCAN": 0.501, "PBEsol": 0.493, "RPBE": 0.428}, {"member": "a fault with a vector of about [0.65 -0.65 0.5], which began as the antiphase boundary on (1 1 0), with the vector 1/2[1 -1 1]", "note": "Its two sides slid by a further 0.6 Å, so its vector is now about [0.65 -0.65 0.5] in the conventional cell's three vectors, and its values aren't those of the ideal antiphase boundary.", "r²SCAN": 0.316, "PBEsol": 0.306, "RPBE": 0.266}, {"member": "antiphase boundary on (3 1 0), with the vector 1/2[1 -1 1]", "r²SCAN": 0.329, "PBEsol": 0.331, "RPBE": 0.309}], "agreement": {"margin": 0.02, "all methods": {"on_each_member's_sign": {"agree": 4, "disagree": 0}, "on_each_pair's_order": {"agree": 5, "disagree": 0, "too_close_to_tell": 1}}, "PBEsol against r²SCAN": {"on_each_member's_sign": {"agree": 4, "disagree": 0}, "on_each_pair's_order": {"agree": 5, "disagree": 0, "too_close_to_tell": 1}, "mean_difference": -0.00775, "mean_absolute_difference_as_percent_of_the_mean_size": 2.0, "mean_absolute_difference_in_changes_between_members_as_percent_of_their_mean_size": 5.7}, "RPBE against r²SCAN": {"on_each_member's_sign": {"agree": 4, "disagree": 0}, "on_each_pair's_order": {"agree": 5, "disagree": 0, "too_close_to_tell": 1}, "mean_difference": -0.058, "mean_absolute_difference_as_percent_of_the_mean_size": 13.5, "mean_absolute_difference_in_changes_between_members_as_percent_of_their_mean_size": 24.8}}}]}